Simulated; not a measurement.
{"reaction": "Hf(OMe)3(OtBu) → Hf(OMe)3 + OtBu", "what": "Loss of OtBu from (tert-butoxo)trimethoxohafnium as a radical, in the gas", "ligands": {"OMe": "methoxo", "OtBu": "tert-butoxo"}, "about": "Each species is calculated as one uncharged molecule in vacuum, in its lowest form found, whatever its form in a real solid, liquid or vapour. Molecules are chosen to fill series, and some have never been made.", "series": ["Loss of OtBu from M(OMe)3(OtBu) as a radical, in the gas", "Loss of X from Hf(OMe)3X as a radical, in the gas", "Loss of OtBu from Hf(OtBu)Z3 as a radical, in the gas"], "method": {"program": "The DFT code, in Gaussian basis sets, with all electrons and scalar relativity (X2C).", "structures": "Shapes, conformers and spins were searched with the learned potential OrbMol-v2. The lowest few of each spin were then relaxed in PBE0-D3(BJ), which also gave the harmonic vibrations. That used x2c-TZVPPall on C and H, and the energies' basis on other atoms.", "energies": "Single points on those structures, each with a search for lower electronic states, in x2c-TZVPPall (quadruple zeta from K on) with added diffuse functions, and with no counterpoise correction. Open shells are unrestricted, and so is a singlet where that lowers it. Each species has the spin that is lowest in ωB97M-V, which is the main method. ωB97M(2) is a double hybrid. Its second-order term can fail badly for a partly filled d shell, above all in the first row.", "CCSD(T)": "On restricted Hartree–Fock orbitals, in x2c-TZVPPall, plus MP2's change on going to x2c-QZVPPall with added diffuse functions. Hf to Hg instead have cc-pwCVTZ-PP and cc-pwCVQZ-PP, with core potentials. The valence is correlated, with any shells just under it, and the rest is frozen. It isn't extrapolated to a complete basis.", "thermal_terms": "An ideal gas at 1 bar, of rigid rotors with PBE0-D3(BJ)'s unscaled harmonic vibrations. The entropy of modes under about 100 cm⁻¹ is damped by Grimme's formula. Only one conformer counts, so entropies and free energies of floppy molecules are rough. All the methods share these terms, and the spin–orbit shift.", "charges_and_bond_orders": "Intrinsic charges and spin populations come from the DFT code's own form of intrinsic atomic orbitals, and bond orders are Wiberg–Mayer indices in similar orbitals.", "spin_orbit_coupling": "Its shift is that of self-consistent two-component PBE0, in a triple-zeta basis with spin–orbit core potentials on heavy atoms. A light degenerate radical has its first-order lowering instead, and a free F, Cl or Br atom has its hydride's shift plus that lowering (an atom's from the DFT code's built-in PBE atom)."}, "check_against_measurements": "This reaction counts as unchecked, as the check had too few cases like it. On 30 measured transition metals' bond enthalpies (nearly all to F, Cl or methyl, and none of them to Zr or Hf), ωB97M-V is off by a mean of 18 kJ/mol (4.8%), and passes the marks that were set beforehand.", "check_of_the_search": "Of 139 random reactions that were searched again, with 2.5 times the effort and other random starts, 0 of 263 species and 2 of 32 saddles came out over 4 kJ/mol lower. The largest fall in a barrier was 41 kJ/mol (13%). The reaction enthalpies moved by a mean of 0.1 kJ/mol (0.04%). That leaves out 1 whose repeat hadn't ended.", "products_less_reactants": {"enthalpy_at_298_K_kJ_per_mol": {"ωB97M-V": 496.0, "PBE0-D3(BJ)": 475.0, "r²SCAN-D4": 470.7, "ωB97M(2)": 498.7, "CCSD(T)": 509.2}, "agreement": "The 5 values agree on its sign. They span 39 kJ/mol, or 8% of ωB97M-V's.", "its_parts_kJ_per_mol": {"ωB97M-V electronic energy": 504.9, "spin–orbit shift": -0.8, "PBE0-D3(BJ) zero-point energy": -7.9, "heating to 298 K": -0.2}, "PBE0-D3(BJ)_entropy_at_298_K_J_per_mol_K": 192, "ωB97M-V_Gibbs_energy_at_1_bar_kJ_per_mol": {"298 K": 439, "500 K": 396, "700 K": 352}, "D3(BJ)_dispersion's_part_of_PBE0's_value_kJ_per_mol": 13.4}, "the_broken_bond_in_PBE0-D3(BJ)": {"ligand": "OtBu", "distances_Å": {"Hf–O": 1.913}, "bond_order": 0.98, "relaxed_force_constant_N_per_m": 403, "ligand's_intrinsic_charge_e": -0.38, "ligand's_Bader_charge_e": -0.66, "electronic_energy_to_part_the_unrelaxed_fragments_kJ_per_mol": 514, "their_relaxation_afterwards_kJ_per_mol": {"the rest": -26, "the ligand": -5}}, "ceilings_on_the_rate": {"method": "A rough ceiling, as no path was searched: the equilibrium constant, times the rate at which the two products would rejoin if every collision of hard spheres 5 Å across did so, and at most kT/h. A barrier to rejoining, a change of spin or the need to line up makes the real rate lower, perhaps by powers of ten. It's the forward rate alone, in the high-pressure limit, so a small molecule at a reactor's pressure can be far slower, and a surface far faster. The rates aren't checked against measurements, and an error of 10 kJ/mol changes one 8-fold at 300 °C. The methods share their entropies, whose error can be tenfold too, and isn't in the spread.", "200 °C": {"log10_of_the_rate_per_s": {"ωB97M-V": -34.6, "PBE0-D3(BJ)": -32.3, "r²SCAN-D4": -31.8, "ωB97M(2)": -34.9, "CCSD(T)": -36.1}, "spread_across_methods_in_powers_of_ten": 4.3, "in_ωB97M-V": {"set_by": "the products' parting", "ΔH_kJ_per_mol": 494, "log10_of_the_prefactor_of_exp(−ΔH/RT)_per_s": 19.9}}, "300 °C": {"log10_of_the_rate_per_s": {"ωB97M-V": -25.0, "PBE0-D3(BJ)": -23.0, "r²SCAN-D4": -22.7, "ωB97M(2)": -25.2, "CCSD(T)": -26.2}, "spread_across_methods_in_powers_of_ten": 3.5, "in_ωB97M-V": {"set_by": "the products' parting", "ΔH_kJ_per_mol": 493, "log10_of_the_prefactor_of_exp(−ΔH/RT)_per_s": 20.0}}, "400 °C": {"log10_of_the_rate_per_s": {"ωB97M-V": -18.2, "PBE0-D3(BJ)": -16.5, "r²SCAN-D4": -16.2, "ωB97M(2)": -18.4, "CCSD(T)": -19.2}, "spread_across_methods_in_powers_of_ten": 3.0, "in_ωB97M-V": {"set_by": "the products' parting", "ΔH_kJ_per_mol": 492, "log10_of_the_prefactor_of_exp(−ΔH/RT)_per_s": 20.0}}}, "species": [{"species": "Hf(OMe)3(OtBu)", "name": "(tert-butoxo)trimethoxohafnium", "formula": "C7H18HfO4", "spin": "singlet", "starts_relaxed": {"by the learned potential": 40, "by DFT, until clearly higher": 2}, "in_PBE0-D3(BJ)": {"bonds_to_the_centre": [{"ligand": "OMe", "count": 3, "distances_Å": {"Hf–O": 1.916}, "bond_order": 0.96, "relaxed_force_constant_N_per_m": 405, "ligand's_intrinsic_charge_e": -0.39}, {"ligand": "OtBu", "count": 1, "distances_Å": {"Hf–O": 1.913}, "bond_order": 0.98, "relaxed_force_constant_N_per_m": 403, "ligand's_intrinsic_charge_e": -0.38}], "angles_degrees": {"O–Hf–O": [109, 110]}, "centre's_charge_e": {"intrinsic": 1.56, "Bader": 2.69}, "dipole_moment_D": 0.26, "highest_filled_level_eV": -7.46, "orbital_gap_eV": 7.15, "zero_point_energy_kJ_per_mol": 653.6, "entropy_at_298_K_J_per_mol_K": 614, "strongest_harmonic_infrared_bands_[cm⁻¹,km/mol]": [[490, 194], [1087, 346], [1230, 1844], [3001, 389], [3066, 244]], "atoms_Å": "Hf 0.000 0.000 0.000; C -1.081 -0.333 3.099; O -0.624 -0.225 1.798; H -1.986 -0.949 3.145; H -0.324 -0.795 3.741; H -1.321 0.653 3.513; C -1.874 -1.740 -2.083; O -1.086 -1.033 -1.194; H -1.264 -2.411 -2.697; H -2.615 -2.348 -1.551; H -2.412 -1.061 -2.754; C 3.149 -0.958 -0.229; O 1.824 -0.575 -0.128; H 3.263 -1.791 -0.932; H 3.537 -1.280 0.744; H 3.770 -0.128 -0.584; C -0.817 3.961 0.343; C -0.224 3.200 -0.835; C -1.133 3.308 -2.053; C 1.169 3.722 -1.162; O -0.118 1.848 -0.480; H -0.919 5.023 0.112; H -0.175 3.857 1.219; H -1.803 3.564 0.589; H -0.716 2.738 -2.885; H -1.246 4.347 -2.367; H -2.121 2.906 -1.821; H 1.599 3.155 -1.988; H 1.823 3.617 -0.294; H 1.135 4.776 -1.445"}}, {"species": "Hf(OMe)3", "name": "trimethoxohafnium", "formula": "C3H9HfO3", "spin": "doublet", "⟨S²⟩_in_ωB97M-V": 0.751, "starts_relaxed": {"by the learned potential": 32, "by DFT, until clearly higher": 1}, "in_PBE0-D3(BJ)": {"bonds_to_the_centre": [{"ligand": "OMe", "count": 3, "distances_Å": {"Hf–O": 1.909}, "bond_order": 1.01, "relaxed_force_constant_N_per_m": 411, "ligand's_intrinsic_charge_e": -0.38}], "angles_degrees": {"O–Hf–O": [120]}, "centre's_charge_e": {"intrinsic": 1.15, "Bader": 2.07}, "centre's_intrinsic_spin_population": 1.04, "dipole_moment_D": 0.01, "highest_filled_level_eV": -4.47, "orbital_gap_eV": 3.16, "zero_point_energy_kJ_per_mol": 324.6, "entropy_at_298_K_J_per_mol_K": 483, "strongest_harmonic_infrared_bands_[cm⁻¹,km/mol]": [[174, 31], [493, 152], [1222, 1393], [3010, 346], [3079, 203]], "atoms_Å": "Hf 0.000 0.000 0.000; C -3.050 -1.047 0.682; O -1.767 -0.606 0.394; H -3.733 -0.807 -0.138; H -3.430 -0.573 1.593; H -3.061 -2.131 0.830; C 1.439 -0.848 -2.841; O 0.834 -0.495 -1.644; H 0.697 -1.205 -3.563; H 2.171 -1.646 -2.682; H 1.959 0.009 -3.280; C 1.607 1.897 2.164; O 0.934 1.097 1.252; H 0.916 2.586 2.661; H 2.382 2.488 1.666; H 2.087 1.282 2.932"}}, {"species": "OtBu", "name": "tert-butoxyl radical", "formula": "C4H9O", "smiles": "CC(C)(C)[O]", "spin": "doublet", "⟨S²⟩_in_ωB97M-V": 0.754}], "run_times": ["search over shapes, conformers and spins, with the learned potential OrbMol-v2, 3 runs (14 to 30 atoms): 17 to 265 s each on 4 vCPUs (AMD EPYC, Intel Xeon).", "PBE0-D3(BJ) relaxations and vibrations, in the DFT code (30 atoms): 561 s on 16 vCPUs (AMD EPYC).", "single points in four functionals, with PBE0's charges and bond orders, in the DFT code (30 atoms): 208 s on 16 vCPUs (AMD EPYC).", "PBE0-D3(BJ) relaxations and vibrations, in the DFT code (16 atoms): 288 s on 8 vCPUs (AMD EPYC).", "single points in four functionals, with PBE0's charges and bond orders, in the DFT code (16 atoms): 140 s on 8 vCPUs (AMD EPYC).", "PBE0-D3(BJ) relaxations and vibrations, in the DFT code (14 atoms): 50 s on 4 vCPUs (AMD EPYC).", "single points in four functionals, with PBE0's charges and bond orders, in the DFT code (14 atoms): 85 s on 4 vCPUs (AMD EPYC).", "PBE0 single points without and with spin–orbit coupling, in the DFT code (30 atoms): 29 s on 16 vCPUs (AMD EPYC).", "CCSD(T) in a triple-zeta basis, and MP2 in a quadruple-zeta one, in the DFT code (30 atoms): 59 s on one H100.", "PBE0 single points without and with spin–orbit coupling, in the DFT code (16 atoms): 48 s on 8 vCPUs (AMD EPYC).", "CCSD(T) in a triple-zeta basis, and MP2 in a quadruple-zeta one, in the DFT code, in which at least one calculation stopped for want of memory (16 atoms): 110 s on 16 vCPUs (AMD EPYC).", "CCSD(T) in a triple-zeta basis, and MP2 in a quadruple-zeta one, in the DFT code (16 atoms): 1,003 s on 32 vCPUs (AMD EPYC).", "PBE0 single points without and with spin–orbit coupling, in the DFT code (14 atoms): 50 s on 4 vCPUs (AMD EPYC).", "CCSD(T) in a triple-zeta basis, and MP2 in a quadruple-zeta one, in the DFT code (14 atoms): 158 s on 16 vCPUs (AMD EPYC).", "PBE0-D3(BJ) single points of the two unrelaxed fragments, in the DFT code (16 atoms): 29 s on 8 vCPUs (AMD EPYC)."]}